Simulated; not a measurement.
{"formula": "Sr3HfV2O9", "space_group": "C2", "property": "infrared spectrum", "method": {"name": "r²SCAN+U (U = 1 eV on V), from the harmonic vibrations at Γ and the Born charges, with those charges from Berry phases, and with the electronic permittivity in HSE06", "program": "dft", "known_error": "In our tests of r²SCAN on 200 measured infrared and Raman lines of 41 crystals, half of the frequencies were within 1.6% and nine in ten within 7%, soft ones worst, but no intensity was compared with a measurement; none of those tests was on a magnet."}, "notes": ["In our tests HSE06's electronic permittivity was 5% below the measured one in MnO, and 7 to 25% below PBEsol+U's in four oxides.", "By symmetry, the optical modes are 20A + 22B, seen in both Raman and infrared spectra.", "Only a few kinds of bond are examined in naming a mode's motion, so it may also stretch others.", "The lines are at their harmonic, transverse frequencies. Stability away from Γ wasn't calculated. Intensities are areas, averaged over directions and for a mole of the formula as it's written. A relative one has the largest as 100. Brackets give the direction of the field that is absorbed. Only the main shares of the kinetic energy are given.", "The values leave out spin–orbit coupling.", "The remaining notes are on the crystal's structure and ground state.", "r²SCAN+U can choose the wrong magnetic order, or give one to a crystal that really has none.", "A U can give moments to a compound with one d electron that really has none, as it does the metal SrVO₃, and VO₂, whose ions really pair.", "With a U, an order of the d orbitals can distort a crystal far more than it really does."], "caution": "Some of these results are doubtful; see the notes after them.", "values": {"infrared_active_lines": 42, "strongest_line_cm-1": 198, "its_intensity_km_per_mol": 2624, "total_intensity_km_per_mol": 23542, "highest_polar_longitudinal_frequency_cm-1": 853, "lines": [{"frequency_cm-1": 94, "symmetry": "B (⊥ b)", "relative_intensity": 21, "raman_active": true, "kinetic_energy": "O 79%, Sr 17%"}, {"frequency_cm-1": 100, "symmetry": "A (∥ b)", "relative_intensity": 7, "raman_active": true, "kinetic_energy": "Sr 91%"}, {"frequency_cm-1": 102, "symmetry": "A (∥ b)", "relative_intensity": 15, "raman_active": true, "kinetic_energy": "O 56%, Sr 36%"}, {"frequency_cm-1": 102, "symmetry": "B (⊥ b)", "relative_intensity": 1, "raman_active": true, "kinetic_energy": "O 48%, Sr 43%"}, {"frequency_cm-1": 108, "symmetry": "A (∥ b)", "relative_intensity": 0, "raman_active": true, "kinetic_energy": "O 51%, Sr 45%"}, {"frequency_cm-1": 109, "symmetry": "B (⊥ b)", "relative_intensity": 6, "raman_active": true, "kinetic_energy": "Sr 52%, O 38%"}, {"frequency_cm-1": 116, "symmetry": "A (∥ b)", "relative_intensity": 8, "raman_active": true, "kinetic_energy": "O 60%, Sr 33%"}, {"frequency_cm-1": 117, "symmetry": "A (∥ b)", "relative_intensity": 5, "raman_active": true, "kinetic_energy": "Sr 75%, O 25%"}, {"frequency_cm-1": 118, "symmetry": "B (⊥ b)", "relative_intensity": 10, "raman_active": true, "kinetic_energy": "Sr 78%"}, {"frequency_cm-1": 119, "symmetry": "B (⊥ b)", "relative_intensity": 6, "raman_active": true, "kinetic_energy": "Sr 60%, O 36%"}, {"frequency_cm-1": 124, "symmetry": "B (⊥ b)", "relative_intensity": 6, "raman_active": true, "kinetic_energy": "Sr 59%, O 36%"}, {"frequency_cm-1": 131, "symmetry": "A (∥ b)", "relative_intensity": 0, "raman_active": true, "kinetic_energy": "O 60%, Sr 34%"}, {"frequency_cm-1": 136, "symmetry": "B (⊥ b)", "relative_intensity": 23, "raman_active": true, "kinetic_energy": "Sr 58%, O 35%"}, {"frequency_cm-1": 142, "symmetry": "A (∥ b)", "relative_intensity": 6, "raman_active": true, "kinetic_energy": "O 55%, Sr 33%"}, {"frequency_cm-1": 150, "symmetry": "B (⊥ b)", "relative_intensity": 9, "raman_active": true, "kinetic_energy": "O 51%, Sr 35%"}, {"frequency_cm-1": 198, "symmetry": "B (⊥ b)", "relative_intensity": 100, "raman_active": true, "kinetic_energy": "O 51%, Hf 39%"}, {"frequency_cm-1": 201, "symmetry": "A (∥ b)", "relative_intensity": 85, "raman_active": true, "kinetic_energy": "O 52%, Hf 42%"}, {"frequency_cm-1": 226, "symmetry": "B (⊥ b)", "relative_intensity": 69, "raman_active": true, "kinetic_energy": "Hf 49%, O 44%"}, {"frequency_cm-1": 251, "symmetry": "B (⊥ b)", "relative_intensity": 2, "raman_active": true, "kinetic_energy": "O 84%"}, {"frequency_cm-1": 254, "symmetry": "A (∥ b)", "relative_intensity": 2, "raman_active": true, "kinetic_energy": "O 86%"}, {"frequency_cm-1": 273, "symmetry": "A (∥ b)", "relative_intensity": 0, "raman_active": true, "kinetic_energy": "O 97%"}, {"frequency_cm-1": 313, "symmetry": "B (⊥ b)", "relative_intensity": 79, "raman_active": true, "kinetic_energy": "V 66%, O 27%", "motion": "stretches V–O"}, {"frequency_cm-1": 316, "symmetry": "A (∥ b)", "relative_intensity": 17, "raman_active": true, "kinetic_energy": "V 65%, O 30%"}, {"frequency_cm-1": 325, "symmetry": "B (⊥ b)", "relative_intensity": 59, "raman_active": true, "kinetic_energy": "V 64%, O 29%"}, {"frequency_cm-1": 330, "symmetry": "A (∥ b)", "relative_intensity": 44, "raman_active": true, "kinetic_energy": "V 58%, O 37%"}, {"frequency_cm-1": 351, "symmetry": "A (∥ b)", "relative_intensity": 7, "raman_active": true, "kinetic_energy": "V 63%, O 36%"}, {"frequency_cm-1": 351, "symmetry": "B (⊥ b)", "relative_intensity": 15, "raman_active": true, "kinetic_energy": "V 54%, O 45%"}, {"frequency_cm-1": 393, "symmetry": "A (∥ b)", "relative_intensity": 0, "raman_active": true, "kinetic_energy": "O 85%"}, {"frequency_cm-1": 398, "symmetry": "B (⊥ b)", "relative_intensity": 1, "raman_active": true, "kinetic_energy": "O 79%, V 19%"}, {"frequency_cm-1": 402, "symmetry": "A (∥ b)", "relative_intensity": 2, "raman_active": true, "kinetic_energy": "O 85%"}, {"frequency_cm-1": 410, "symmetry": "B (⊥ b)", "relative_intensity": 3, "raman_active": true, "kinetic_energy": "O 88%"}, {"frequency_cm-1": 445, "symmetry": "B (⊥ b)", "relative_intensity": 5, "raman_active": true, "kinetic_energy": "O 88%"}, {"frequency_cm-1": 453, "symmetry": "A (∥ b)", "relative_intensity": 0, "raman_active": true, "kinetic_energy": "O 78%, V 20%"}, {"frequency_cm-1": 528, "symmetry": "B (⊥ b)", "relative_intensity": 29, "raman_active": true, "kinetic_energy": "O 99%", "motion": "stretches V–O"}, {"frequency_cm-1": 557, "symmetry": "B (⊥ b)", "relative_intensity": 72, "raman_active": true, "kinetic_energy": "O 96%", "motion": "stretches V–O"}, {"frequency_cm-1": 566, "symmetry": "A (∥ b)", "relative_intensity": 58, "raman_active": true, "kinetic_energy": "O 99%", "motion": "stretches V–O"}, {"frequency_cm-1": 571, "symmetry": "B (⊥ b)", "relative_intensity": 45, "raman_active": true, "kinetic_energy": "O 96%", "motion": "stretches V–O"}, {"frequency_cm-1": 588, "symmetry": "A (∥ b)", "relative_intensity": 37, "raman_active": true, "kinetic_energy": "O 86%", "motion": "stretches V–O"}, {"frequency_cm-1": 614, "symmetry": "A (∥ b)", "relative_intensity": 8, "raman_active": true, "kinetic_energy": "O 98%", "motion": "stretches V–O"}, {"frequency_cm-1": 619, "symmetry": "B (⊥ b)", "relative_intensity": 29, "raman_active": true, "kinetic_energy": "O 99%", "motion": "stretches V–O"}, {"frequency_cm-1": 779, "symmetry": "B (⊥ b)", "relative_intensity": 4, "raman_active": true, "kinetic_energy": "O 97%", "motion": "stretches V–O"}, {"frequency_cm-1": 853, "symmetry": "A (∥ b)", "relative_intensity": 0, "raman_active": true, "kinetic_energy": "O 96%", "motion": "stretches V–O"}]}, "structure": {"cell": {"a": 9.714, "b": 5.549, "c": 6.838, "beta": 90.98}, "sites": [["Sr", "2a", 0, 0, 0], ["Sr", "4c", 0.1658, 0.5008, 0.3278], ["Hf", "2b", 0, 0.0014, 0.5], ["V", "4c", 0.1664, 0.5032, 0.8401], ["O", "2a", 0, 0.4882, 0], ["O", "4c", 0.0863, 0.7483, 0.6791], ["O", "4c", 0.0892, 0.2658, 0.6732], ["O", "4c", 0.1697, 0.0034, 0.3262], ["O", "4c", 0.2499, 0.718, 0.0044]], "relaxed_in": "r²SCAN+U (U = 1 eV on V)", "starting_structure": "a calculated one from the Alexandria database"}, "ground_state": {"method": "r²SCAN+U", "program": "dft", "energy_above_hull_meV_per_atom": 19, "magnetic_order": "antiferromagnetic"}, "notes_on_the_results": {"notes": ["The second strongest line, at 201 cm⁻¹, is 85% as strong as the strongest, so a small error could make them change places.", "The Born charges, as means over directions and each element's atoms, are 2.55 for Sr, 6.64 for Hf, 5.95 for V and −2.91 for O. A line's dipole needn't follow from the mean Born charges, since their principal values run from 4.97 to 7.15 for V and from −5.73 to −1.62 for O.", "The remaining notes are on the crystal's structure and ground state.", "The crystal's relaxation began in space group P-3m1 with 15 atoms in the primitive cell, and didn't keep that symmetry."]}, "run_times": {"this_property": ["r²SCAN+U finite-difference Γ-point phonons with their ground state (30 atoms, 72 k-points, spin-polarised): 1.9 h on 16 vCPUs (Intel Xeon).", "r²SCAN+U single point with Berry-phase polarisation, 46 runs (30 atoms, 168 k-points, spin-polarised): 75 s to 5.7 min each on 16 vCPUs, summing to 1.8 h.", "HSE06 single point (30 atoms, 24 k-points, spin-polarised): 11 min on 16 vCPUs (AMD EPYC).", "HSE06 DFPT permittivity and Born charges with their ground state (30 atoms, 24 k-points, further k-points of its own for the field's response, spin-polarised): 28 min on 32 vCPUs (Intel Xeon).", "Together these used 76 vCPU-hours."]}}